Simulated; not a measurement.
{"material": "amorphous Si₈₄B₁₆ oxynitride with 21% N", "family": "silicate glasses and oxynitrides", "design": {"base": "Si", "second": "B", "second_percent": 16, "third": null, "third_percent": 0, "fourth": null, "fourth_percent": 0, "nitrogen": 21}, "nominal_atomic_percent": {"B": 5.84, "N": 13.33, "O": 50.14, "Si": 30.68}, "method": "One cell of this glass, which learned potentials quenched from the melt and DFT then relaxed. One cell's values scatter about the glass's. Springs kept the hot anions from pairing. So fast a quench leaves more disorder than a real glass has, and the composition may really crystallise or unmix. VASP then calculated the cells in r²SCAN+rVV10 at one k-point, without spin. A cell counts as relaxed if no force is over 0.15 eV/Å. A learned potential proposes how the ions follow a strain or a field, and directions in which it slides are pinned. That can leave one cell's modulus a fifth too high. The moduli are Voigt's averages, an upper bound. Neighbours are counted within 1.32 times the cation's usual distance to its three nearest anions, and their means are over the cations. The mean bond length averages each kind of bond's median. The formation energy is from the elements' crystals and molecules, whose runs had their own cutoff and k-meshes, with no correction. The electrons' responses are plain r²SCAN's. The spectrum is of independent electrons on a finer mesh, with the empty bands raised by HSE06's shift. Tauc's line is fitted where α is 30,000 to 200,000 per cm, and no gap is given where it ends well below the cells' lowest transitions. The index is at 633 nm, from ε∞ in a finite field, with that spectrum's dispersion.", "check_against_measurements": {"summary": "Against measurements on dense films and bulk glasses of oxides and oxynitrides, this method's mean error, and its root-mean-square error in a change, were: density 1% low and 5% (45 cases); Young's modulus 18% low and 21% (29 cases); index 1% high and 3% (34 cases); dielectric constant κ 3% low and 37% (76 cases); Tauc gap 13% low and 23% (31 cases, and 1 with no value). Over amorphous materials of all sorts, they were 1% high and 2% for 50 bond lengths, and 1% high and 13% for 53 coordination numbers. No formation energy or thermal conductivity was compared.", "properties": {"density": {"bar": "met", "least_change_taken_as_resolved": "12%"}, "Young's modulus": {"bar": "missed, with an error in a change of 21% (23% among films), against a bar of 11% and 64% for predicting no change", "least_change_taken_as_resolved": "26%"}, "refractive index": {"bar": "missed, with an error in a change of 4.1% among films, against a bar of 3.5% and 19% for predicting no change", "least_change_taken_as_resolved": "7%"}, "dielectric constant κ": {"bar": "missed, with an error in a change of 37% (45% among films), against a bar of 15% and 90% for predicting no change", "least_change_taken_as_resolved": "45%"}, "Tauc gap": {"bar": "missed, with an error in a change of 23%, against a bar of 9% and 39% for predicting no change", "least_change_taken_as_resolved": "26%"}, "mean bond length": {"bar": "missed, with an error in a change of 2.7% among films, against a bar of 2% and 22% for predicting no change", "least_change_taken_as_resolved": "4%"}, "mean coordination number": {"bar": "missed, with an error in a change of 13% (15% among films), against a bar of 10% and 69% for predicting no change", "least_change_taken_as_resolved": "17%"}}}, "caution": "Some of these results are doubtful; see the notes after them.", "atoms_in_the_cell": {"B": 6, "N": 12, "O": 49, "Si": 29}, "density_g_per_cm3": 2.374, "youngs_modulus_gpa": 77.534, "mean_coordination": 3.771, "mean_bond_length_angstrom": 1.623, "formation_energy_ev_per_atom": -2.436, "bulk_modulus_gpa": 53.083, "shear_modulus_gpa": 30.852, "failures": [], "structure_from_the_learned_potential": {"cubic_cell_side_angstrom": 10.863, "positions_angstrom": {"B": [[2.0, 4.937, 7.581], [0.523, 8.657, 5.546], [8.814, 4.459, 10.542], [1.304, 6.596, 1.362], [1.455, 7.7, 3.531], [8.54, 0.533, 2.387]], "N": [[5.135, 5.035, 8.873], [7.467, 4.726, 10.792], [1.604, 8.277, 9.025], [9.342, 5.431, 4.984], [5.965, 3.118, 1.617], [2.858, 6.135, 7.457], [3.172, 9.264, 7.323], [8.103, 3.559, 2.843], [6.641, 2.686, 6.665], [7.361, 0.83, 2.81], [1.422, 6.459, 2.806], [7.083, 5.808, 2.626]], "O": [[6.806, 0.549, 8.202], [3.594, 1.868, 1.983], [3.9, 3.408, 10.717], [3.833, 10.076, 1.837], [7.894, 5.008, 7.287], [7.483, 7.357, 5.642], [2.631, 3.92, 8.311], [4.737, 2.323, 8.55], [10.665, 1.066, 4.156], [0.753, 4.826, 6.963], [5.682, 2.646, 4.207], [6.86, 4.786, 5.001], [0.828, 1.482, 6.483], [8.481, 0.367, 10.176], [1.457, 10.474, 2.697], [5.246, 7.05, 4.396], [5.05, 0.984, 0.183], [0.419, 8.344, 4.208], [9.488, 3.231, 6.483], [1.132, 10.86, 8.438], [4.645, 0.655, 6.65], [3.474, 10.361, 4.623], [2.308, 1.9, 4.27], [5.884, 6.832, 0.037], [9.495, 0.524, 7.702], [9.739, 0.238, 1.949], [10.407, 9.481, 10.498], [2.678, 8.319, 3.439], [3.103, 10.396, 10.073], [5.524, 9.239, 5.826], [10.005, 4.237, 10.468], [5.348, 6.959, 7.015], [1.168, 7.706, 6.279], [7.457, 6.699, 8.974], [8.528, 9.006, 8.797], [0.072, 9.818, 6.126], [7.873, 8.812, 0.45], [5.384, 9.34, 10.704], [2.17, 5.699, 0.756], [5.942, 8.191, 2.173], [0.473, 3.547, 4.74], [0.712, 7.635, 0.776], [0.968, 2.067, 2.036], [10.055, 7.045, 9.65], [4.34, 5.984, 2.308], [9.413, 7.057, 7.191], [4.619, 4.456, 6.195], [8.29, 2.627, 8.704], [2.69, 4.066, 2.888]], "Si": [[8.436, 6.191, 6.241], [7.109, 4.391, 1.604], [2.371, 2.519, 2.767], [2.335, 9.834, 8.773], [6.326, 8.299, 0.608], [0.334, 8.088, 10.147], [8.083, 3.394, 7.281], [4.51, 5.647, 7.357], [4.06, 3.668, 9.131], [0.294, 0.714, 2.656], [4.151, 10.077, 6.094], [0.851, 1.991, 4.977], [4.648, 2.385, 0.873], [8.031, 4.934, 3.863], [2.238, 7.741, 7.485], [8.295, 0.994, 8.693], [5.697, 1.517, 7.523], [5.848, 3.626, 5.494], [0.127, 0.196, 7.185], [5.654, 6.754, 2.869], [10.49, 4.355, 5.827], [5.91, 7.695, 5.7], [4.296, 10.422, 0.316], [6.431, 5.771, 9.804], [6.773, 2.38, 2.979], [8.85, 7.429, 8.65], [2.799, 5.525, 2.28], [2.911, 9.89, 3.16], [8.813, 9.651, 10.275]]}}, "structure_relaxed_by_dft": {"cubic_cell_side_angstrom": 10.86, "positions_angstrom": {"B": [[1.995, 4.943, 7.577], [0.51, 8.659, 5.548], [8.808, 4.439, 10.525], [1.308, 6.595, 1.368], [1.445, 7.684, 3.541], [8.526, 0.534, 2.395]], "N": [[5.137, 5.032, 8.871], [7.465, 4.712, 10.788], [1.612, 8.275, 9.028], [9.345, 5.434, 4.979], [5.967, 3.106, 1.62], [2.858, 6.135, 7.446], [3.174, 9.27, 7.32], [8.101, 3.55, 2.841], [6.633, 2.697, 6.673], [7.336, 0.8, 2.818], [1.43, 6.442, 2.814], [7.08, 5.804, 2.634]], "O": [[6.802, 0.557, 8.212], [3.596, 1.855, 1.981], [3.896, 3.402, 10.722], [3.821, 10.06, 1.831], [7.907, 5.013, 7.282], [7.484, 7.364, 5.64], [2.631, 3.931, 8.32], [4.731, 2.321, 8.556], [10.654, 1.084, 4.146], [0.741, 4.832, 6.975], [5.692, 2.642, 4.21], [6.874, 4.779, 5.005], [0.829, 1.481, 6.477], [8.488, 0.376, 10.179], [1.446, 10.468, 2.702], [5.245, 7.05, 4.396], [5.059, 0.972, 0.187], [0.407, 8.332, 4.211], [9.484, 3.229, 6.465], [1.124, 10.852, 8.433], [4.643, 0.665, 6.647], [3.47, 10.364, 4.619], [2.306, 1.899, 4.267], [5.899, 6.823, 0.044], [9.485, 0.531, 7.7], [9.728, 0.245, 1.948], [10.412, 9.481, 10.494], [2.664, 8.316, 3.45], [3.089, 10.404, 10.077], [5.523, 9.246, 5.817], [10.004, 4.227, 10.447], [5.346, 6.963, 7.012], [1.166, 7.714, 6.283], [7.463, 6.693, 8.969], [8.532, 9.007, 8.797], [0.052, 9.82, 6.122], [7.868, 8.823, 0.453], [5.366, 9.322, 10.688], [2.179, 5.696, 0.748], [5.94, 8.199, 2.173], [0.487, 3.56, 4.744], [0.719, 7.639, 0.786], [0.97, 2.067, 2.026], [10.055, 7.04, 9.656], [4.348, 5.984, 2.296], [9.419, 7.065, 7.188], [4.616, 4.463, 6.186], [8.287, 2.639, 8.706], [2.708, 4.06, 2.887]], "Si": [[8.441, 6.199, 6.235], [7.104, 4.383, 1.607], [2.377, 2.515, 2.761], [2.334, 9.835, 8.772], [6.323, 8.299, 0.606], [0.34, 8.082, 10.152], [8.083, 3.397, 7.274], [4.51, 5.647, 7.357], [4.057, 3.668, 9.136], [0.288, 0.718, 2.649], [4.15, 10.084, 6.091], [0.85, 2.001, 4.976], [4.653, 2.377, 0.873], [8.04, 4.93, 3.858], [2.244, 7.743, 7.485], [8.294, 1.004, 8.697], [5.693, 1.524, 7.526], [5.846, 3.631, 5.49], [0.119, 0.2, 7.183], [5.66, 6.756, 2.868], [10.49, 4.366, 5.827], [5.911, 7.701, 5.699], [4.291, 10.414, 0.313], [6.437, 5.762, 9.799], [6.779, 2.363, 2.98], [8.855, 7.426, 8.651], [2.809, 5.518, 2.272], [2.906, 9.884, 3.161], [8.817, 9.654, 10.275]]}}, "notes_on_the_results": {"known_limit": "Over the 6 cells of amorphous Si₈₄B₁₆ oxynitride with 21% N, 8 of the 36 B atoms have only two neighbours. The learned potential's fast quench often leaves such atoms, so boron's coordination here, and the properties that depend on it, needn't be a real glass's."}, "run_times": ["melt and quench on the learned potential PET-MAD-S 1.6 (with VASP's single points, to correct its pressure), 6 runs (96 to 104 atoms): 6,336 to 7,091 s each on 4 vCPUs (AMD EPYC).", "r²SCAN+rVV10 relaxation in VASP, 6 runs (96 to 104 atoms): 211 to 835 s each on 16 vCPUs (AMD EPYC, Intel Xeon).", "r²SCAN response to a field in VASP, 4 runs (104 atoms): 699 to 1,884 s each on 16 vCPUs (AMD EPYC, Intel Xeon).", "r²SCAN+rVV10 force constants in VASP, 4 runs (104 atoms): 405 to 801 s each on 16 vCPUs (AMD EPYC, Intel Xeon).", "r²SCAN+rVV10 elastic constants in VASP, 6 runs (96 to 104 atoms): 689 to 1,688 s each on 16 vCPUs (AMD EPYC, Intel Xeon).", "HSE06 levels in VASP, 4 runs (104 atoms): 131 to 311 s each on 16 vCPUs (AMD EPYC).", "r²SCAN optical spectrum in VASP, 4 runs (104 atoms): 382 to 1,091 s each on 16 vCPUs (AMD EPYC, Intel Xeon)."]}